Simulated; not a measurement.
{"formula": "Cu", "space_group": "Fm-3m", "property": "the elastic constants, and the bulk, shear and Young's moduli", "method": {"name": "small strains, starting from the crystal as relaxed in r²SCAN", "program": "VASP 6.6.1", "run_in": "r²SCAN", "as_run": ["VASP strained the relaxed crystal, in r²SCAN."], "in_general": "The cell is strained slightly along each independent direction, its atoms are relaxed, and the elastic constants are read from the stresses, in the ground state's own method and magnetic order. The moduli are Hill's means for a dense polycrystal at 0 K. They say how a perfect crystal gives at first, and nothing of when it yields or breaks. Our DFT code, VASP or ABINIT gives the forces and stresses, and our own scripts fit the constants to them. Outside our DFT code they also relax the atoms, and they correct VASP's stress for its cutoff."}, "notes": ["VASP strained the relaxed crystal, in r²SCAN."], "caution": "Some of these results are doubtful; see the notes after them.", "values": {"bulk_modulus_in_GPa": 164, "shear_modulus_in_GPa": 58, "Young's_modulus_in_GPa": 156}, "structure": {"cell": {"a": 3.573}, "sites": [["Cu", "4a", 0, 0, 0]], "relaxed_in": "r²SCAN", "starting_structure": "a measured one from the Crystallography Open Database"}, "notes_on_the_results": {"notes": ["Elastic constants in GPa (atoms relaxed under strains of about 2%): C₁₁ = 202, C₁₂ = 145, C₄₄ = 92.3.", "A polycrystal, by Hill's mean: bulk modulus 164 GPa, shear modulus 58.1 GPa, Young's modulus 156 GPa, Poisson's ratio 0.34. The crystal is so anisotropic that the mean is only a rough guide, since Reuss's and Voigt's bounds put the shear modulus between 49.2 and 67.0 GPa."]}, "run_times": {"this_calculation": ["The learned potential PET-OMat, finite-difference Hessian to precondition DFT's relaxation, 2 runs (1 atom): 2 s each on 4 vCPUs (AMD EPYC).", "VASP, r²SCAN relaxation in a fixed cell for the elastic constants, 2 runs (1 atom, 32×32×32 k-mesh, 1 step): 96 s to 2.9 min each on 16 vCPUs.", "Together these used 73 vCPU-minutes."]}}